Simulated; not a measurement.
{"formula": "YMg5Cu2", "space_group": "Immm", "property": "plasma frequency and Fermi velocity", "method": {"name": "r²SCAN", "program": "The DFT code and BoltzTraP2 26.3.1", "known_error": "In our tests on 28 metals, its plasma frequencies missed the measured ones by 13% in the median and were mostly too high, most of all in the magnets Fe and FeSn, at 1.7 and 2.6 times the measured."}, "notes": ["BoltzTraP2 interpolated the bands from 524 irreducible k-points. The sums over the Fermi surface are at 300 K, without spin–orbit coupling. The plasma frequency is Drude's, unscreened. All electrons are taken to have one mean free path λ, which isn't calculated. Correlations that make electrons heavier are left out."], "structure": {"cell": {"a": 3.855, "b": 8.289, "c": 10.268}, "sites": [["Y", "2a", 0, 0, 0], ["Mg", "2d", 0.5, 0, 0.5], ["Mg", "8l", 0, 0.1921, 0.3452], ["Cu", "4j", 0.5, 0, 0.229]], "relaxed_in": "r²SCAN", "starting_structure": "a calculated one from the Alexandria database"}, "values": {"plasma_frequency_eV": 5.82, "rms_fermi_velocity_1e5_m_per_s": 7.31, "resistivity_times_mean_free_path_1e-16_ohm_m2": 11.0, "lowest_plasma_frequency_eV": 5.64, "highest_plasma_frequency_eV": 5.92, "resistivity_times_mean_free_path_along_best_axis_1e-16_ohm_m2": 10.7, "resistivity_times_mean_free_path_along_worst_axis_1e-16_ohm_m2": 11.7}, "ground_state": {"method": "r²SCAN", "program": "dft", "energy_above_hull_meV_per_atom": 46, "magnetic_order": "none"}, "notes_on_the_results": {"notes": ["The plasma frequency is 5.92 eV along a, 5.91 along c and 5.64 along b, with a root mean square of 5.82. On their own k-mesh, these sums have 0.50 states per eV and atom at the Fermi level.", "The resistivity times λ is 10.7 × 10⁻¹⁶ Ω m² along c, 10.8 along a and 11.7 along b, with a harmonic mean of 11.0."]}, "run_times": {"this_property": ["r²SCAN single point with band energies (8 atoms, 288 k-points, bands at 78 k-points): 14 s on 4 vCPUs (AMD EPYC).", "r²SCAN single point with band energies, 4 runs (8 atoms, 288 k-points): from 8 s (bands at 524 k-points) to 11 s (bands at 320 k-points) on 16 vCPUs (AMD EPYC), summing to 39 s.", "BoltzTraP2, band interpolation and Boltzmann transport, 3 runs (8 atoms, 6 bands): from 9 s (218 irreducible k-points) to 10 s (524 irreducible k-points) on 4 vCPUs (Intel Xeon), summing to 29 s.", "Together these used 13 vCPU-minutes."]}}